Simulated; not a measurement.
{"formula": "CuMnCrO4", "space_group": "Imma", "property": "surface energy and band edges", "of": {"face": "(1 1 0)", "terminations": ["half a plane of Cu, with MnCrO2 at 0.99 Å beneath it as cut", "half a plane of Cu, with 2 O at 0.91 Å beneath it as cut"]}, "method": {"name": "r²SCAN on a slab", "program": "dft", "known_error": "Magnets with a gap are untested, and on ten faces of other crystals ionisation energies were on average 0.8 eV too low in r²SCAN and 0.4 eV off in HSE06, and up to 1.7 and 1.1 too low."}, "notes": ["The slab was started in the crystal's magnetic order, and no other was tried at the face.", "The band edges are the crystal's own, and leave out the face's states in the gap, which either side may hold.", "The moments are sizes, for each element's outermost atoms, however deep those lie. Each is within a sphere whose radius is about 0.4 of its atom's shortest bond, so a change in that bond at the face changes the value by that alone.", "The cut leaves half of one plane on each side, and a face that ends in a whole plane can have very different values.", "The slab's two sides differ, so its energy and stress are their means, and any pair of numbers is in the order of the terminations.", "In r²SCAN+U (U = 1.7 eV on Mn and 1 eV on Cr) the crystal is a metal. Here it's relaxed and cut without the U, which our slabs keep only for closed shells, or for magnets with a clear gap. The slab's d or f electrons may still have settled in other orbitals than the crystal's, which isn't checked directly.", "The slab's atoms weren't shaken in DFT, so any distortion that orders the orbitals at the face may have been missed. In our tests with a U on six faces whose ions have a choice of orbitals, shaking lowered two surface energies, by 12 and 23%.", "The slab is bare and stoichiometric. A learned potential (PET-OMat) chose its cut and starting positions, from which r²SCAN relaxed it, with its middle held. A reconstruction may have been missed.", "The remaining notes are on the crystal's structure and ground state.", "r²SCAN can choose the wrong magnetic order, or give one to a crystal that really has none."], "caution": "Some of these results are doubtful; see the notes after them.", "values": {"mean_surface_energy_J_per_m2": 1.19, "ionisation_energy_eV": [4.53, 4.59], "electron_affinity_eV": [4.08, 4.14], "empty_surface_states_below_conduction_bottom_eV": 0.39, "mean_tensile_surface_stress_averaged_over_directions_N_per_m": -0.5, "outer_atoms_move_out_from_slab_middle_A": [{"Cu": -0.7}, {"Cu": -0.68}], "moment_within_spheres_of_topmost_atoms_μB": [{"Mn": 3.12, "Cr": 2.21}, {"Mn": 3.11, "Cr": 2.19}], "their_moment_within_spheres_in_the_crystal_μB": [{"Mn": 2.69, "Cr": 2.36}, {"Mn": 2.69, "Cr": 2.36}]}, "structure": {"cell": {"a": 5.866, "b": 5.826, "c": 8.266}, "sites": [["Cu", "4e", 0, 0.25, 0.6233], ["Mn", "4a", 0, 0, 0], ["Cr", "4c", 0.25, 0.25, 0.25], ["O", "8h", 0, 0.0227, 0.2312], ["O", "8i", 0.22, 0.25, 0.0096]], "relaxed_in": "r²SCAN", "starting_structure": "a calculated one from the Alexandria database", "slab": {"atoms": 140, "thickness_A": 20.7, "surface_cell": {"a": 8.27, "b": 8.27, "gamma": 90.0}}}, "ground_state": {"method": "r²SCAN", "program": "dft", "energy_above_hull_meV_per_atom": 0, "magnetic_order": "antiferromagnetic"}, "notes_on_the_results": {"notes": ["The slab has a gap of at most 0.2 eV. That may be because its faces have states of their own or charge passes between them, but also because its d or f electrons have filled other orbitals than in the crystal, so all its values are doubtful.", "A calculation of the band edges in HSE06 failed, since the slab's spins changed in one of its runs.", "The surface stress isn't converged with thickness: a thinner slab gives -0.3 N/m.", "The cut breaks 5.9 Cr–O (1.98 Å), 5.9 Cu–O (1.97 to 1.99 Å) and 5.9 Mn–O (1.94 to 1.95 Å) bonds per nm², for the two new faces together.", "Another cut of this face gives 1.2 J/m², as the mean of its two sides.", "The remaining notes are on the crystal's structure and ground state.", "In its magnetic order, a distortion shifts atoms by up to 0.02 Å, which is averaged out in the structure that is given.", "Without a U, the gap in r²SCAN of a compound with moments on an open d shell can be several times too narrow."]}, "run_times": {"this_property": ["The learned potential PET-OMat, first guess at the structure, which DFT may not use (28 atoms): 13 s on 4 vCPUs (AMD EPYC).", "The learned potential PET-OMat, screening and relaxations of candidate slabs, 4 runs: from 1.7 min (at most 96 atoms, 1 face) to 13 min (at most 194 atoms, 6 faces) on 16 vCPUs (AMD EPYC), summing to 23 min.", "r²SCAN single point, 27 runs (spin-polarised): from 26 s (28 atoms, 5×5×5 k-mesh) to 20 min (84 atoms, 60 k-points, cell with vacuum) on 16 vCPUs, summing to 2.7 h.", "r²SCAN single point, 5 runs (140 atoms, spin-polarised, cell with vacuum): from 13 min (60 k-points) to 28 min (49 k-points) on 32 vCPUs (Intel Xeon), summing to 1.7 h.", "r²SCAN relaxation in a fixed cell, 14 runs (spin-polarised, cell with vacuum): from 65 s (56 atoms, 16 k-points, 7 steps) to 16 min (84 atoms, 49 k-points, 5 steps) on 16 vCPUs, summing to 99 min.", "r²SCAN relaxation in a fixed cell, 3 runs (140 atoms, spin-polarised, cell with vacuum): from 15 min (28 k-points, 7 steps) to 19 min (25 k-points, 6 steps) on 32 vCPUs (Intel Xeon), summing to 49 min.", "HSE06 single point with band energies (28 atoms, 24 k-points, bands at 2 k-points, spin-polarised): 94 s on 16 vCPUs (Intel Xeon).", "PBEsol+U single point (28 atoms, 8 k-points, spin-polarised): 12 s on 4 vCPUs (Intel Xeon).", "HSE06 single point, 5 runs (spin-polarised): from 66 s (28 atoms, 24 k-points) to 38 min (84 atoms, 8 k-points, cell with vacuum) on 16 vCPUs, summing to 92 min.", "HSE06 single point (84 atoms, 8 k-points, spin-polarised, cell with vacuum): 20 min on 32 vCPUs (Intel Xeon).", "r²SCAN single point with band energies (28 atoms, 24 k-points, bands at 1 k-point, spin-polarised): 29 s on 4 vCPUs (Intel Xeon).", "r²SCAN single point with band energies, 4 runs (spin-polarised): from 13 s (28 atoms, 64 k-points, bands at 1 k-point) to 65 min (140 atoms, 16 k-points, bands at 20 k-points, cell with vacuum) on 16 vCPUs, summing to 84 min.", "r²SCAN single point with band energies, 2 runs (140 atoms, 60 k-points, bands at 22 k-points, spin-polarised, cell with vacuum): 27 to 33 min each on 32 vCPUs (Intel Xeon).", "HSE06 single point, unfinished (56 atoms, 16 k-points, spin-polarised, cell with vacuum): 5.0 h on 16 vCPUs (Intel Xeon).", "Together these used 326 vCPU-hours.", "These runs were for 6 cuts of its faces together."]}}